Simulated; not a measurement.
{"formula": "Sr2IrO4", "space_group": "I4_1/acd", "property": "core-level shift in X-ray photoemission", "of": {"line": "Sr 3d", "reference": "strontium, in space group 225"}, "method": {"name": "r²SCAN without spin–orbit coupling, with a core electron lifted to the Fermi level on one atom in a supercell of 112 atoms, and the valence electrons relaxed (ΔSCF). Our own script subtracts the reference crystal's result", "program": "VASP 6.6.1 (and our DFT code for the ground state's spin–orbit coupling)", "known_error": "Our only tests on magnets were ten lines of Fe, Co, Ni, NiO, Co₃Sn₂S₂, CuBi₂O₄ and VN (to which r²SCAN gives moments), of which divalent Cu's lay 1.5 eV below the measured one, and the others from 0.7 below to 0.4 above, while in ionic oxides without moments most lines were about 1 eV too high."}, "notes": ["A positive shift is a higher binding energy than the reference's. The initial-state part is from the level's depth in the ground state, and the screening part is positive where the hole is screened less well than in the reference. Satellites, vibrations and surfaces are left out.", "The level's depth is from the crystal's own cell, and the screening part from two runs of the supercell with the same settings, with the hole and without. There the hole's atom is a species of its own, and the others may have softer PAW files.", "The reference was calculated at its measured structure.", "The remaining notes are on the crystal's structure and ground state.", "Without a U, r²SCAN can turn an insulating oxide or halide with moments into a metal.", "The magnetic orders were compared without spin–orbit coupling, which is strong on Ir, and can change which is lowest.", "r²SCAN can give a metal moments that are too large, or that the real one lacks, and can choose the wrong order."], "caution": "Some of these results are doubtful; see the notes after them.", "values": {"binding_energy_from_the_fermi_level_eV": 132.33, "binding_energy_shift_eV": -1.87, "initial_state_part_eV": -2.97, "screening_part_eV": 1.1, "counted_from": "the Fermi level", "reference_counted_from": "the Fermi level"}, "structure": {"origin_choice": 2, "cell": {"a": 5.475, "c": 25.923}, "sites": [["Sr", "16d", 0, 0.25, 0.0504], ["Ir", "8a", 0, 0.25, 0.375], ["O", "16d", 0, 0.25, 0.2952], ["O", "16f", 0.1963, 0.4463, 0.125]], "relaxed_in": "r²SCAN", "starting_structure": "a measured one from the Crystallography Open Database"}, "ground_state": {"method": "r²SCAN", "program": "Our DFT code, and our DFT code for spin–orbit coupling, in r²SCAN's locally collinear form", "energy_above_hull_meV_per_atom": 7, "magnetic_order": "ferromagnetic", "kind_of_order_is_decided_in_this_method": false}, "notes_on_the_results": {"notes": ["The spins were started in the crystal's ferromagnetic order. The reference, strontium, is calculated with no moments allowed, so any shift includes what the moments themselves do.", "A magnetic oxide or halide that has no gap here may be a false metal, whose orbitals can rearrange throughout the supercell once the hole lowers the symmetry, and so make the hole too cheap. A cell of 56 atoms gives the same cost within 0.1 eV, which shows no sign of such a rearrangement. It doesn't tell whether the real crystal has a gap.", "The remaining notes are on the crystal's structure and ground state.", "The magnetic order is undecided, since the lowest states are too close to rank with confidence.", "The Ir ions lie on a symmetry axis and, by a rough count from the net moment, may have their d level partly filled. Uniform strains that split it led to no clearly lower state, but no run started from a Jahn–Teller distortion that alternates from ion to ion. So r²SCAN could have missed a gap that needs such a distortion, or an order of the orbitals or charges.", "The ground state's Fermi level lies about 0.7 eV below a gap of about 0.8 eV, with 4 holes between them for every 28 atoms.", "Spin–orbit coupling takes the ground state's largest spin moment from 0.46 to 0.21 μB.", "The run with the coupling was started afresh, and also from larger moments. The starts ended within 0.1 meV per atom of each other, and the first is given.", "With spin–orbit coupling, Ir's spin density can point many ways within each atom, and r²SCAN has no unique form for that. The run with it takes the locally collinear form, which follows the spin's direction at each point. The gap and Ir's spin can depend strongly on that choice, and on the code. The projected form, which is our DFT code's default and takes only the spin along one axis, tends to give narrower gaps, and the multicollinear form wider ones. None is known to be the most accurate."]}, "run_times": {"this_property": ["VASP, r²SCAN ground state with its core levels, 2 runs: 19 s (1 atom, 16×16×16 k-mesh) and 19 min (28 atoms, 243 k-points, spin-polarised) on 16 vCPUs (AMD EPYC).", "VASP, r²SCAN ΔSCF core-level binding energy from a ground state and a core-hole run, 3 runs: from 13 min (27 atoms, 16 k-points) to 4.5 h (112 atoms, 16 k-points, spin-polarised) on 16 vCPUs, summing to 5.4 h.", "Together these used 92 vCPU-hours.", "Its runs, timed or not, include those on its reference."]}}